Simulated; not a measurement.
{"formula": "Sc3NiC4", "space_group": "Immm", "property": "plasma frequency and Fermi velocity", "method": {"name": "r²SCAN", "program": "The DFT code and BoltzTraP2 26.3.1", "known_error": "In our tests on 28 metals, its plasma frequencies missed the measured ones by 13% in the median and were mostly too high, most of all in the magnets Fe and FeSn, at 1.7 and 2.6 times the measured."}, "notes": ["BoltzTraP2 interpolated the bands from 408 irreducible k-points. The sums over the Fermi surface are at 300 K, without spin–orbit coupling. The plasma frequency is Drude's, unscreened. All electrons are taken to have one mean free path λ, which isn't calculated. Correlations that make electrons heavier are left out."], "values": {"plasma_frequency_eV": 2.63, "rms_fermi_velocity_1e5_m_per_s": 3.71, "resistivity_times_mean_free_path_1e-16_ohm_m2": 28.0, "lowest_plasma_frequency_eV": 1.62, "highest_plasma_frequency_eV": 3.33, "resistivity_times_mean_free_path_along_best_axis_1e-16_ohm_m2": 18.9, "resistivity_times_mean_free_path_along_worst_axis_1e-16_ohm_m2": 60.3}, "structure": {"cell": {"a": 3.446, "b": 4.352, "c": 11.843}, "sites": [["Sc", "2a", 0, 0, 0], ["Sc", "4j", 0.5, 0, 0.3126], ["Ni", "2c", 0.5, 0.5, 0], ["C", "8l", 0, 0.3329, 0.3759]], "relaxed_in": "r²SCAN", "starting_structure": "a calculated one from the Materials Project"}, "ground_state": {"method": "r²SCAN", "program": "dft", "energy_above_hull_meV_per_atom": 0, "magnetic_order": "none"}, "notes_on_the_results": {"notes": ["The plasma frequency is 3.33 eV along a, 2.65 along b and 1.62 along c, with a root mean square of 2.63.", "The resistivity times λ is 18.9 × 10⁻¹⁶ Ω m² along a, 26.5 along b and 60.3 along c, with a harmonic mean of 28.0."]}, "run_times": {"this_property": ["r²SCAN single point with band energies (8 atoms, 480 k-points, bands at 145 k-points): 8 s on 4 vCPUs (AMD EPYC).", "r²SCAN single point with band energies, 2 runs (8 atoms, 480 k-points): 6 s (bands at 408 k-points) and 7 s (bands at 320 k-points) on 16 vCPUs (AMD EPYC).", "BoltzTraP2, band interpolation and Boltzmann transport, 2 runs (8 atoms, 4 bands): 4 s (145 irreducible k-points) and 4 s (408 irreducible k-points) on 4 vCPUs (Intel Xeon).", "Together these used 4.5 vCPU-minutes."]}}